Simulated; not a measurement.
{"formula": "Ca2LaRu", "space_group": "Cmcm", "property": "one free layer's structure and bands, and the energy to peel it off the crystal", "method": {"name": "r²SCAN+rVV10", "program": "dft", "known_error": "Layers with moments or a Hubbard U are all but untested against measurement, and in our tests of r²SCAN+rVV10 on others its exfoliation energies lay within the wide scatter of measurements for three crystals and 35% under the one measurement for a fourth, and of gapless layers only graphene has been compared, whose work function it put 0.3 eV too low."}, "notes": ["The layer's values leave out spin–orbit coupling.", "r²SCAN can give a metal moments that the real one lacks, so the layer's may be false, and so may the bands that it has with them.", "The layer was relaxed with about 14 Å of vacuum between its images, keeping its symmetry, and wasn't tested for distortions or unstable vibrations. Its cell is converged to about 0.3% by its stress, with any steps made between relaxations in fixed cells.", "The space group and the ground state are the bulk crystal's, as are the sizes of the errors in the later notes, though their warnings about the method hold for the layer too."], "caution": "Some of these results are doubtful; see the notes after them.", "structure": {"free_layer": {"layer_group_in_its_standard_setting": "pmmn", "cell": {"a": 3.912, "b": 9.94, "gamma": 90.0}, "columns": ["element", "x", "y", "height_Å"], "atoms": [["Ca", 0.75, 0.5745, -1.264], ["Ca", 0.75, 0.9255, -1.264], ["Ca", 0.25, 0.0745, 1.264], ["Ca", 0.25, 0.4255, 1.264], ["La", 0.25, 0.25, -1.995], ["La", 0.75, 0.75, 1.995], ["Ru", 0.75, 0.25, -0.38], ["Ru", 0.25, 0.75, 0.38]], "relaxed_in": "r²SCAN+rVV10"}, "bulk_crystal": {"cell": {"a": 3.918, "b": 12.928, "c": 9.835}, "sites": [["Ca", "8f", 0, 0.1487, 0.0736], ["La", "4c", 0, 0.4041, 0.25], ["Ru", "4c", 0, 0.7791, 0.25]], "relaxed_in": "r²SCAN+rVV10", "starting_structure": "a calculated one from the Open Quantum Materials Database"}}, "values": {"exfoliation_energy_meV_per_Å2": 64.9, "exfoliation_energy_meV_per_atom": 313, "layer_band_gap_eV": 0.0, "layer_states_at_fermi_level_per_eV_per_atom": 0.76, "layer_work_function_eV": 2.97, "layer_magnetic_order": "ferromagnetic", "layer_net_moment_μB_per_formula_unit": 0.54, "layer_thickness_between_outermost_nuclei_Å": 3.99, "layer_strain_when_freed_percent": {"least": -0.1, "greatest": 1.1}, "layer_spacing_in_the_crystal_Å": 6.46, "shortest_contact_between_layers_Å": 4.1}, "ground_state": {"method": "r²SCAN+rVV10", "program": "dft", "energy_above_hull_meV_per_atom": 29, "magnetic_order": "none"}, "notes_on_the_results": {"notes": ["Those differ slightly, which adds to the error of any difference between the runs, and can by itself fail a check.", "Unlike the crystal, the free layer has moments, from a start with parallel spins, which alone was tried.", "The shortest contact between the crystal's layers is Ca–La, which may be partly a chemical bond, unlike those in the van der Waals crystals of our tests.", "The remaining notes are on the crystal's structure and ground state.", "The crystal lies 29 meV per atom above another structure of this formula, one from Alexandria in space group Pnma."]}, "run_times": {"this_property": ["r²SCAN+rVV10 single point, 6 runs (8 atoms, 924 k-points): 28 to 49 s each on 16 vCPUs (AMD EPYC), summing to 3.4 min.", "r²SCAN+rVV10 single point (8 atoms, 84 k-points, cell with vacuum): 27 s on 4 vCPUs (AMD EPYC).", "r²SCAN+rVV10 single point, 3 runs (8 atoms, 84 k-points, spin-polarised, cell with vacuum): 73 to 92 s each on 16 vCPUs (AMD EPYC), summing to 4.2 min.", "r²SCAN+rVV10 relaxation in a fixed cell, 4 runs (8 atoms, 84 k-points, spin-polarised, cell with vacuum): from 2.4 min (3 steps) to 2.7 min (4 steps) on 16 vCPUs (AMD EPYC), summing to 10 min.", "r²SCAN+rVV10 single point with band energies (8 atoms, 84 k-points, bands at 97 k-points, spin-polarised, cell with vacuum): 2.3 min on 16 vCPUs (AMD EPYC).", "Together these used 5.5 vCPU-hours."]}}